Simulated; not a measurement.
{"formula": "SrAlSiH", "space_group": "P3m1", "property": "second-order optical susceptibility", "method": {"name": "r²SCAN perturbation theory to third order, for the electrons at low frequency with the ions held", "program": "The DFT code, with our own scripts for the figures over directions", "known_error": "In our tests on CdTe, ZnGeP₂, GaAs and ZnO, whose gaps in r²SCAN are under 1.5 eV, the largest entries were 1.2, 1.2, 1.35 and 3.2 times those measured with infrared light (ZnO's by Zu et al., arXiv:2304.14532), and a smaller entry was far rougher."}, "notes": ["The response has local fields but no excitons, and keeps r²SCAN's own gap, which is about 1.0 eV on its k-mesh, though a mesh can miss the band edges.", "d is half of χ⁽²⁾, in Voigt's notation with x along a and z along c. Symmetry, and Kleinman's at low frequency, gives the entries that aren't listed, and all change sign in the inverted crystal.", "A powder's d is Kurtz and Perry's root mean square over orientations, which ignores phase matching. The largest d is a size, without its sign."], "values": {"powder_d_pm_per_V": 125, "largest_d_with_pump_and_harmonic_polarised_alike_pm_per_V": 245, "light_polarised_for_that_d": "along c", "d_pm_per_V": {"d33": 245, "d31": 45.1, "d22": 14.3}, "refractive_indices_for_light_polarised": {"across c": 3.475, "along c": 3.118}, "miller_ratio_pm_per_V": 0.115}, "structure": {"cell": {"a": 4.217, "c": 4.973}, "sites": [["Sr", "1a", 0, 0, 0], ["Al", "1b", "1/3", "2/3", 0.459], ["Si", "1c", "2/3", "1/3", 0.5534], ["H", "1b", "1/3", "2/3", 0.1099]], "relaxed_in": "r²SCAN", "starting_structure": "a calculated one from the Materials Project"}, "ground_state": {"method": "r²SCAN", "program": "dft", "energy_above_hull_meV_per_atom": 0, "magnetic_order": "none"}, "notes_on_the_results": {"notes": ["Miller's ratio is the powder's d over the cube of the mean linear susceptibility. The run bounds its own numerical error at 0.06 pm/V in an entry of d.", "The remaining notes are on the crystal's structure and ground state.", "At its size, the gap in r²SCAN is typically 20 to 40% too narrow, by our tests, and can be under half the real one."]}, "run_times": {"this_property": ["r²SCAN DFPT Raman tensors and χ⁽²⁾ with their ground state (4 atoms, 180 k-points, 900-point k-mesh for the density and further k-points of its own for the field's response): 1.8 min on 16 vCPUs (AMD EPYC)."]}}